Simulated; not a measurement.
{"formula": "Cu4AgSn", "space_group": "F-43m", "property": "electric field gradients and quadrupole couplings", "method": {"name": "r²SCAN", "program": "dft", "known_error": "In our tests on 74 crystals, 83 quadrupole couplings of various elements lay typically 10% from the measured ones, and within 25% four times in five, though small ones can be far off."}, "notes": ["The gradients are for atoms at rest. Vzz is the tensor's principal value of largest size. A coupling is the size of eQVzz/h, for the isotope's tabulated quadrupole moment Q (Stone, IAEA, INDC(NDS)-0833, 2021).", "Spin–orbit coupling is left out, which can move the gradients at and beside Sn. In our tests it moved some heavy elements' by next to nothing, and Bi's in Bi₂Se₃ by over half.", "The remaining notes are on the crystal's structure and ground state.", "r²SCAN puts grey tin, the reference for Sn, about 0.1 eV per atom too far below white tin, the metal (against the real difference in Mehl et al., arXiv:2010.07168). So a metal's formation energy can be about 0.1 eV too high for each Sn atom, as our fit to measured intermetallics also finds, with a wide scatter. That changes its energy above the hull only where elemental Sn is a competing phase."], "structure": {"cell": {"a": 6.981}, "sites": [["Cu", "16e", 0.6253, 0.6253, 0.6253], ["Ag", "4a", 0, 0, 0], ["Sn", "4c", 0.25, 0.25, 0.25]], "relaxed_in": "r²SCAN", "starting_structure": "a calculated one from the Alexandria database"}, "values": {"sites": {"Cu": {"Vzz_1e21_V_per_m2": -6.46, "asymmetry": 0.0, "Vzz_axis": "along ⟨111⟩", "isotope": "63Cu", "quadrupole_coupling_size_MHz": 34.4, "highest_NQR_line_MHz": 17.2}, "Ag": {"Vzz_1e21_V_per_m2": 0.0}, "Sn": {"Vzz_1e21_V_per_m2": 0.0}}}, "ground_state": {"method": "r²SCAN", "program": "dft", "energy_above_hull_meV_per_atom": 51, "magnetic_order": "none"}, "notes_on_the_results": {"notes": ["Among the atoms of Cu, Vzz lies along 4 different directions.", "By Löwdin's projections, Cu's d orbitals hold 9.79 electrons, and dxy + dx²−y² − (dxz + dyz)/2 − dz² is +0.01, with z along the axis of Vzz. These counts move charge from anions to cations, so they compare only between sites with like neighbours, and to about 0.03 electron. A positive imbalance makes Vzz more positive, but uneven p orbitals, which aren't counted, often outweigh it."]}, "run_times": {"this_property": ["r²SCAN single point with electric field gradients, 2 runs (6 atoms): 16 s (13×13×13 k-mesh) and 19 s (17×17×17 k-mesh) on 4 vCPUs (AMD EPYC).", "r²SCAN single point (6 atoms, 1,024 k-points): 7 s on 4 vCPUs (AMD EPYC).", "Together these used 2.8 vCPU-minutes."]}}